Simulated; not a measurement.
{"material": "amorphous Ti₈₆Ta₁₄ oxide", "family": "amorphous high-κ oxides", "design": {"base": "Ti", "second": "Ta", "second_percent": 14, "third": null, "third_percent": 0, "fourth": null, "fourth_percent": 0, "nitrogen": 0}, "nominal_atomic_percent": {"O": 67.43, "Ta": 4.56, "Ti": 28.01}, "method": "One cell of this glass, which learned potentials quenched from the melt and DFT then relaxed. One cell's values scatter about the glass's. Springs kept the hot anions from pairing. So fast a quench leaves more disorder than a real glass has, and the composition may really crystallise or unmix. VASP then calculated the cells in r²SCAN+rVV10 at one k-point, without spin. A cell counts as relaxed if no force is over 0.15 eV/Å. A learned potential proposes how the ions follow a strain or a field, and directions in which it slides are pinned. That can leave one cell's modulus a fifth too high. The moduli are Voigt's averages, an upper bound. Neighbours are counted within 1.32 times the cation's usual distance to its three nearest anions, and their means are over the cations. The mean bond length averages each kind of bond's median. The formation energy is from the elements' crystals and molecules, whose runs had their own cutoff and k-meshes, with no correction. The electrons' responses are plain r²SCAN's. The spectrum is of independent electrons on a finer mesh, with the empty bands raised by HSE06's shift. Tauc's line is fitted where α is 30,000 to 200,000 per cm, and no gap is given where it ends well below the cells' lowest transitions. The index is at 633 nm, from ε∞ in a finite field, with that spectrum's dispersion.", "check_against_measurements": {"summary": "Against measurements on dense films and bulk glasses of oxides and oxynitrides, this method's mean error, and its root-mean-square error in a change, were: density 1% low and 5% (45 cases); Young's modulus 18% low and 21% (29 cases); index 1% high and 3% (34 cases); dielectric constant κ 3% low and 37% (76 cases); Tauc gap 13% low and 23% (31 cases, and 1 with no value). Over amorphous materials of all sorts, they were 1% high and 2% for 50 bond lengths, and 1% high and 13% for 53 coordination numbers. No formation energy or thermal conductivity was compared.", "properties": {"density": {"bar": "met", "least_change_taken_as_resolved": "12%"}, "Young's modulus": {"bar": "missed, with an error in a change of 21% (23% among films), against a bar of 11% and 64% for predicting no change", "least_change_taken_as_resolved": "26%"}, "refractive index": {"bar": "missed, with an error in a change of 4.1% among films, against a bar of 3.5% and 19% for predicting no change", "least_change_taken_as_resolved": "7%"}, "dielectric constant κ": {"bar": "missed, with an error in a change of 37% (45% among films), against a bar of 15% and 90% for predicting no change", "least_change_taken_as_resolved": "57%"}, "Tauc gap": {"bar": "missed, with an error in a change of 23%, against a bar of 9% and 39% for predicting no change", "least_change_taken_as_resolved": "26%"}, "mean bond length": {"bar": "missed, with an error in a change of 2.7% among films, against a bar of 2% and 22% for predicting no change", "least_change_taken_as_resolved": "4%"}, "mean coordination number": {"bar": "missed, with an error in a change of 13% (15% among films), against a bar of 10% and 69% for predicting no change", "least_change_taken_as_resolved": "17%"}}}, "atoms_in_the_cell": {"O": 69, "Ta": 6, "Ti": 27}, "density_g_per_cm3": 4.885, "youngs_modulus_gpa": 129.754, "mean_coordination": 5.667, "mean_bond_length_angstrom": 1.962, "formation_energy_ev_per_atom": -3.229, "static_dielectric_constant": 25.841, "refractive_index": 2.37, "tauc_gap_ev": 4.165, "bulk_modulus_gpa": 110.719, "shear_modulus_gpa": 49.726, "electronic_dielectric_constant": 5.294, "hse06_gap_between_levels_at_gamma_ev": 4.219, "failures": [], "structure_from_the_learned_potential": {"cubic_cell_side_angstrom": 10.571, "positions_angstrom": {"O": [[9.358, 8.935, 1.573], [5.168, 3.658, 0.352], [4.142, 5.892, 4.966], [3.206, 1.576, 5.061], [6.507, 5.393, 6.478], [8.902, 5.017, 7.865], [4.699, 9.638, 5.972], [6.949, 8.153, 6.012], [0.653, 0.932, 1.228], [8.79, 5.099, 4.75], [1.661, 0.996, 6.869], [6.365, 1.464, 9.543], [8.301, 10.292, 4.858], [9.933, 3.378, 0.083], [1.977, 3.162, 1.117], [7.464, 4.624, 10.106], [10.314, 1.592, 5.195], [10.455, 8.471, 8.675], [9.373, 7.09, 6.421], [3.09, 10.223, 0.628], [2.754, 7.735, 9.706], [7.544, 2.535, 1.229], [1.116, 6.634, 7.212], [6.25, 10.406, 1.522], [7.872, 2.745, 5.501], [0.394, 5.406, 1.798], [6.945, 8.037, 0.838], [4.27, 1.427, 7.796], [1.191, 3.545, 3.967], [9.682, 7.688, 4.122], [4.652, 1.567, 2.194], [9.598, 0.384, 7.556], [0.356, 3.516, 6.882], [5.548, 3.948, 8.155], [3.805, 6.724, 7.217], [1.524, 8.219, 1.594], [2.971, 6.061, 2.619], [0.458, 9.146, 6.027], [3.02, 10.172, 3.108], [0.394, 5.417, 9.252], [9.675, 2.885, 2.823], [2.526, 5.571, 0.018], [3.116, 4.589, 8.252], [1.151, 2.709, 9.165], [7.66, 9.535, 9.462], [6.402, 3.3, 3.281], [5.032, 9.245, 9.336], [7.143, 0.506, 7.024], [5.939, 0.824, 4.181], [7.994, 7.103, 8.777], [4.431, 8.137, 1.54], [2.769, 4.058, 5.843], [5.078, 8.355, 3.973], [8.443, 0.521, 2.413], [2.732, 9.435, 7.558], [8.453, 5.071, 2.154], [6.693, 6.132, 3.989], [1.533, 10.566, 9.363], [2.367, 7.914, 4.993], [7.423, 8.46, 3.509], [5.254, 3.432, 5.541], [0.862, 5.834, 4.387], [3.573, 1.91, 10.305], [0.358, 10.058, 3.51], [3.694, 3.64, 3.207], [8.922, 0.702, 10.462], [5.779, 5.783, 1.686], [8.614, 2.456, 8.362], [5.639, 6.499, 9.128]], "Ta": [[10.028, 3.591, 8.553], [1.304, 2.492, 5.604], [10.008, 4.645, 3.314], [7.005, 5.374, 8.452], [0.599, 9.949, 7.686], [4.315, 4.847, 6.717]], "Ti": [[6.049, 7.329, 2.551], [4.673, 2.322, 4.176], [7.005, 4.438, 1.315], [0.548, 7.363, 5.495], [3.503, 0.401, 6.622], [1.473, 9.968, 2.123], [8.028, 9.821, 0.79], [9.807, 6.826, 8.146], [1.755, 1.543, 10.351], [7.0, 4.176, 4.902], [6.771, 1.399, 2.481], [2.605, 5.037, 4.085], [7.998, 7.052, 4.913], [2.345, 6.162, 8.59], [3.972, 7.788, 5.532], [3.26, 9.404, 9.373], [2.863, 7.103, 1.183], [5.016, 2.504, 9.237], [1.001, 4.56, 0.388], [6.463, 8.076, 9.657], [7.813, 0.7, 8.685], [3.854, 3.046, 1.372], [9.278, 9.377, 3.381], [6.384, 9.509, 4.988], [4.341, 10.035, 1.913], [8.637, 1.124, 5.962], [9.437, 1.959, 1.213]]}}, "structure_relaxed_by_dft": {"cubic_cell_side_angstrom": 10.578, "positions_angstrom": {"O": [[9.354, 8.944, 1.574], [5.165, 3.656, 0.352], [4.152, 5.886, 4.961], [3.215, 1.582, 5.07], [6.519, 5.398, 6.482], [8.922, 5.022, 7.873], [4.686, 9.64, 5.955], [6.952, 8.166, 6.017], [0.656, 0.926, 1.224], [8.808, 5.098, 4.769], [1.656, 0.983, 6.858], [6.368, 1.48, 9.552], [8.31, 10.294, 4.863], [9.968, 3.357, 0.072], [1.967, 3.17, 1.122], [7.465, 4.615, 10.12], [10.318, 1.592, 5.204], [10.467, 8.477, 8.704], [9.381, 7.088, 6.442], [3.107, 10.215, 0.626], [2.742, 7.746, 9.703], [7.559, 2.536, 1.249], [1.126, 6.642, 7.227], [6.244, 10.424, 1.499], [7.87, 2.75, 5.491], [0.37, 5.429, 1.809], [6.946, 8.034, 0.823], [4.253, 1.423, 7.808], [1.181, 3.558, 3.967], [9.673, 7.688, 4.136], [4.649, 1.579, 2.197], [9.594, 0.363, 7.559], [0.369, 3.53, 6.87], [5.566, 3.941, 8.149], [3.801, 6.728, 7.211], [1.518, 8.229, 1.581], [2.944, 6.075, 2.622], [0.456, 9.142, 6.04], [3.013, 10.201, 3.111], [0.399, 5.428, 9.27], [9.683, 2.883, 2.828], [2.532, 5.577, 0.034], [3.15, 4.6, 8.288], [1.183, 2.72, 9.138], [7.656, 9.55, 9.451], [6.394, 3.298, 3.281], [5.035, 9.232, 9.325], [7.145, 0.532, 7.026], [5.947, 0.821, 4.176], [8.02, 7.094, 8.8], [4.438, 8.141, 1.534], [2.779, 4.05, 5.862], [5.075, 8.343, 3.967], [8.436, 0.515, 2.418], [2.726, 9.44, 7.567], [8.443, 5.058, 2.174], [6.72, 6.141, 4.002], [1.54, 0.005, 9.37], [2.365, 7.911, 4.997], [7.415, 8.482, 3.508], [5.254, 3.442, 5.53], [0.868, 5.839, 4.406], [3.574, 1.91, 10.317], [0.356, 10.044, 3.52], [3.694, 3.643, 3.208], [8.9, 0.706, 10.478], [5.777, 5.784, 1.697], [8.642, 2.457, 8.354], [5.653, 6.506, 9.099]], "Ta": [[10.058, 3.603, 8.549], [1.316, 2.489, 5.601], [10.024, 4.654, 3.337], [7.028, 5.36, 8.453], [0.601, 9.953, 7.705], [4.323, 4.849, 6.724]], "Ti": [[6.058, 7.329, 2.552], [4.675, 2.329, 4.167], [7.004, 4.429, 1.318], [0.54, 7.369, 5.513], [3.498, 0.396, 6.619], [1.466, 9.974, 2.125], [8.015, 9.823, 0.786], [9.829, 6.83, 8.178], [1.754, 1.563, 10.347], [6.995, 4.184, 4.893], [6.772, 1.398, 2.487], [2.615, 5.054, 4.093], [8.022, 7.049, 4.943], [2.353, 6.171, 8.603], [3.972, 7.792, 5.537], [3.271, 9.416, 9.374], [2.869, 7.12, 1.183], [5.013, 2.511, 9.238], [0.997, 4.585, 0.407], [6.482, 8.074, 9.643], [7.822, 0.713, 8.691], [3.843, 3.055, 1.372], [9.271, 9.388, 3.381], [6.389, 9.511, 4.975], [4.341, 10.036, 1.917], [8.639, 1.132, 5.958], [9.452, 1.964, 1.224]]}}, "run_times": ["melt and quench on the learned potential PET-MAD-S 1.6 (with VASP's single points, to correct its pressure), 6 runs (98 to 102 atoms): 5,553 to 7,510 s each on 4 vCPUs (AMD EPYC).", "r²SCAN+rVV10 relaxation in VASP, 6 runs (98 to 102 atoms): 396 to 2,105 s each on 16 vCPUs (AMD EPYC, Intel Xeon).", "r²SCAN response to a field in VASP, 4 runs (98 to 102 atoms): 1,494 to 2,271 s each on 16 vCPUs (AMD EPYC).", "r²SCAN+rVV10 force constants in VASP, 4 runs (98 to 102 atoms): 1,057 to 3,202 s each on 16 vCPUs (AMD EPYC, Intel Xeon).", "r²SCAN+rVV10 elastic constants in VASP, 6 runs (98 to 102 atoms): 1,359 to 3,155 s each on 16 vCPUs (AMD EPYC, Intel Xeon).", "HSE06 levels in VASP, 4 runs (98 to 102 atoms): 183 to 403 s each on 16 vCPUs (AMD EPYC, Intel Xeon).", "r²SCAN optical spectrum in VASP, 4 runs (98 to 102 atoms): 613 to 1,043 s each on 16 vCPUs (AMD EPYC, Intel Xeon)."]}